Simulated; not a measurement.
{"formula": "CaFeGaO4", "space_group": "Cmcm", "property": "magnetocrystalline anisotropy and orbital moments", "method": {"name": "r²SCAN with spin–orbit coupling, in the projected form, by second variation", "program": "dft", "known_error": "On insulators with first-row d³ or high-spin d⁵ ions in our tests, it missed the measured anisotropy by up to 0.35 meV per magnetic atom. On eight of those in the DFT code, second variation missed by up to 0.13 meV, which was half of that crystal's measured value, and gave the wrong sign for one with a tiny anisotropy. r²SCAN has no unique form for spins that can tilt. On 60 random magnets with small cells, in the DFT code but with older PAW data and coarser k-meshes, the spin–orbit part in its multicollinear form, which we trust less, differed from the projected form's by a median of 21%, and had the other sign for 6. In the projected form, second variation came within 10% of self-consistent runs for 56 of the 58 of those that had both."}, "notes": ["These values belong to the calculated collinear order, which may well not be the real one, and another order would have others.", "In the calculated order, spins are opposed in half of the Fe–Fe pairs at 4.21 Å and in half at 4.82 Å. The real crystal's pattern can be another.", "The anisotropy is for 0 K, and includes the dipolar energy. We haven't tested the orbital moments against measurements.", "An element's sites are numbered as they come in the structure.", "The remaining notes are on the crystal's structure and ground state.", "In our tests on oxides, the gap in r²SCAN with a U missed measured ones by 0.5 eV on average, and was about as often too wide as too narrow.", "r²SCAN+U can choose the wrong magnetic order, or give one to a crystal that really has none."], "structure": {"cell": {"a": 6.106, "b": 9.284, "c": 6.403}, "sites": [["Ca", "4a", 0, 0, 0], ["Fe", "4c", 0, 0.353, 0.25], ["Ga", "4c", 0, 0.646, 0.25], ["O", "8f", 0, 0.2523, 0.5046], ["O", "8g", 0.2206, 0.5023, 0.25]], "relaxed_in": "r²SCAN+U (U = 2.5 eV on Fe)", "starting_structure": "a calculated one from the Alexandria database"}, "values": {"anisotropy_constant_MJ_per_m3": 0.077, "anisotropy_energy_meV_per_magnetic_atom": 0.044, "easy_axis": "[0 1 0.04]", "hard_axis": "[0 −0.02 1]", "direction_is_clear_of_the_known_error": false, "orbital_moments_μB": {"spins along [0 1 0.04]": {"Fe": 0.017}, "spins along a": {"Fe": 0.015}}}, "ground_state": {"method": "r²SCAN+U", "program": "dft", "energy_above_hull_meV_per_atom": 73, "magnetic_order": "antiferromagnetic"}, "notes_on_the_results": {"notes": ["Spin–orbit coupling is added to the collinear state by second variation. In r²SCAN the spin moments within atomic spheres are Fe ±3.69, O1 ±0.17, O2 ±0.17 μB. This calculation leaves out the U, so its moments and gap differ from the ground state's. Without spin–orbit coupling, and on a rough k-mesh, the gap is about 2.3 eV.", "The easiest direction comes out as [0 1 0.04]. Spins along a cost 0.044 meV per magnetic atom more, and along [0 −0.02 1], the hardest, 0.209. The barrier between the first two is K = 0.077 MJ/m³. K is less than semilocal functionals usually miss by in an insulator, so which direction is easier isn't settled. The order has less symmetry than the crystal, and these directions are for one of its domains.", "In meV per magnetic atom, the energy along a less that along [0 1 0.04] is made of +0.0267 from spin–orbit coupling in second variation and +0.0170 from the dipolar fields between the atoms (without a sample's shape). Half the change in each element's spin–orbit energy is Ca +0.0012, Fe +0.0078, Ga +0.0262, O −0.0075. That splits what two elements cause together equally between them, and would add up to the first part if second order were exact.", "Orbital moments are means over a site's atoms, projected on orthogonalised (Löwdin) atomic orbitals, in second variation, and positive where parallel to the atom's spin.", "The dipolar part is summed over the spin density of the run without spin–orbit coupling. It leaves out each atom's field on itself, taking an atom to be all the points that lie nearest to it. With touching spheres as the atoms, it would be +0.0057 meV per magnetic atom, in place of +0.0170.", "In its projected form, r²SCAN sees the spin density only along the direction that is being tested, so a tilt of the spins away from that direction has no exchange field.", "The finest k-mesh has 256 points, with a smearing of 0.05 eV. The directions are compared by their free energies at that smearing. The PAW data and the cutoff, of 594 eV, are the defaults of the DFT code."]}, "run_times": {"this_property": ["r²SCAN single point (28 atoms, 32 k-points, spin-polarised): 26 s on 8 vCPUs (Intel Xeon).", "NumPy and SciPy, dipolar sum over the spin density: 21 s on 8 vCPUs (Intel Xeon).", "r²SCAN single point with force-theorem magnetic anisotropy, continued from the converged state, 2 runs (28 atoms, 32 k-points, spin-polarised): 2.0 min and 6.0 min (256-point k-mesh for the non-self-consistent bands) on 8 vCPUs (Intel Xeon).", "Together these used 71 vCPU-minutes."]}}